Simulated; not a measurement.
{"material": "CuGa₂ on β-Ga₂O₃(010)", "family": "contacts to zinc oxide and gallium oxide", "design": {"semiconductor": "beta-Ga2O3", "face": "(010)", "contact": "CuGa2"}, "name": "CuGa₂ on β-Ga₂O₃(010)", "semiconductor": "beta-Ga2O3", "semiconductor_face": "(010)", "contact": "CuGa2", "contact_structure": "relaxed from COD 1524302", "contact_space_group": "P4/mmm", "spin": "none, so any magnetic order is left out", "terminating_element": null, "segregated_element": null, "method": "Periodic cells of alternating semiconductor and contact, each with two interfaces and its own orientation of the contact, which takes the strain. The learned potential PET-MAD chose each cell's endings and arrangement. The DFT code then relaxed all but the semiconductor's middle in r²SCAN (PAW, 480 eV). A barrier joins r²SCAN's Fermi level to the bulk's HSE06 band edges through the electrostatic potential in that middle. It and the interface energy are means of the cell's two interfaces. The interface energy is against the bulk semiconductor and the strained contact, whose strain energy is the learned potential's, at the chemical potentials given, which are in the middle of any range that is left free, and against the pure element for any added atoms. That with no reservoir has each cell at the potentials that favour it least, of those that the two crystals allow. A relaxation has settled once its forces are under 0.12 eV/Å and the next step promises under 0.03 eV, or once they are under 0.35 eV/Å and two steps have gained under 0.03 eV.", "check_against_measurements": {"summary": "This method failed its comparison with measurements on such contacts. Against published electron barriers of 28 contacts on ZnO and β-Ga₂O₃, it was 0.57 eV off (root mean square), and 0.28 eV too low on average. The difference between two contacts was 0.75 eV off, which is worse than the 0.25 eV of predicting none, as it makes barriers vary with the metal far more than measured ones do. Compounds and interface energies are unchecked. That comparison came before the search was made to favour stoichiometric faces, and a rerun of most of its cases was still worse than predicting none. The calculated gaps of ZnO and β-Ga₂O₃ are only 2.50 and 4.19 eV, against a measured 3.35 (as quoted in Allen's thesis, University of Canterbury, 2008) and 4.88 (as quoted by Mock et al., Physical Review B 96, 245205, 2017), so hole barriers are probably too low. So these values are this method's, and aren't known to be a real contact's.", "properties": {}}, "notes": ["every interface is clean and at 0 K; the search lets the outer 3 to 4 Å of each crystal mix, which for a reactive metal can take up most or all of the contact, as that may be only 11 Å thick", "the search is short and can miss the lowest arrangement, and the barriers have no image lowering or band bending", "the k-mesh is shifted to leave out the zone's centre, so states at a band's very edge aren't sampled; a negative barrier means that the Fermi level lies in the band, and its size is rough", "in choosing the cells, any more or less O than a stoichiometric face has was priced at whichever end of the semiconductor's range of chemical potentials favours it least"], "caution": "Some of these results are doubtful; see the notes after them.", "electron_barrier_eV": 0.58, "hole_barrier_eV": 3.61, "hse06_band_gap_eV": 4.19, "interface_energy_J_per_m2": 1.36, "interface_energy_with_no_reservoir_J_per_m2": 1.42, "values_are": "means over the cells", "cells_without_a_result": 0, "barrier_standard_error_eV": 0.16, "barrier_standard_error_is": "from the 0.27 eV by which such a contact's cells usually scatter", "chemical_potentials_against_the_elements_eV": {"Ga": -0.06, "O": -3.44, "Cu": -0.12}, "cells": [{"contact_face": "(100)", "contact_strains_percent": [3.6, 3.1], "area_angstrom2": 69.1, "formula": "Cu20Ga115O102", "electron_barrier_eV": 0.5, "hole_barrier_eV": 3.69, "interface_energy_J_per_m2": 1.39, "rough_electron_barriers_at_the_semiconductors_upper_and_lower_faces_from_the_field_in_its_middle_eV": [0.27, 0.72], "k_mesh": [6, 2, 1], "largest_force_eV_per_angstrom": 0.077, "relaxation_settled": true, "thickest_mixed_layer_angstrom": 0.0, "contact_atoms": 67, "contact_atoms_over_3.6_angstrom_from_the_semiconductors": 50, "structure_from_the_learned_potential": {"lattice_angstrom": [[5.808, 0.0, 0.0], [2.884, 11.902, 0.0], [2.943, 3.348, 41.96]], "species": ["Ga", "Ga", "Ga", "Ga", "Ga", "Ga", "Ga", "Ga", "Cu", "Cu", "Cu", "Cu", "Ga", "Ga", "Ga", "Ga", "Ga", "Ga", "Ga", "Ga", "Ga", "Ga", "O", "O", "O", "O", "O", "O", "Ga", "Ga", "O", "Ga", "O", "O", "Ga", "Ga", "O", "O", "Ga", "O", "O", "Ga", "O", "Ga", "O", "O", "O", "O", "Ga", "Ga", "O", "O", "O", "O", "O", "Ga", "Ga", "Ga", "O", "Ga", "Ga", "Ga", "Ga", "Ga", "O", "O", "O", "O", "O", "O", "Ga", "Ga", "Ga", "Ga", "O", "O", "O", "O", "O", "O", "Ga", "Ga", "Ga", "Ga", "O", "O", "O", "O", "O", "O", "Ga", "Ga", "Ga", "Ga", "O", "O", "O", "O", "O", "O", "Ga", "Ga", "Ga", "Ga", "O", "O", "O", "O", "O", "O", "Ga", "Ga", "Ga", "Ga", "O", "O", "O", "O", "O", "O", "Ga", "Ga", "Ga", "Ga", "O", "O", "O", "O", "O", "O", "Ga", "Ga", "Ga", "Ga", "O", "O", "O", "O", "O", "O", "Ga", "Ga", "Ga", "Ga", "O", "O", "O", "O", "O", "O", "Ga", "Ga", "O", "Ga", "O", "Ga", "O", "O", "O", "O", "Ga", "O", "Ga", "O", "O", "Ga", "O", "O", "Ga", "O", "O", "Ga", "O", "Ga", "Ga", "O", "O", "O", "Ga", "O", "Ga", "Ga", "O", "O", "O", "O", "O", "Ga", "Ga", "O", "Ga", "Ga", "Ga", "Ga", "Ga", "Ga", "Ga", "Cu", "Cu", "Cu", "Cu", "Ga", "Ga", "Ga", "Ga", "Ga", "Ga", "Ga", "Ga", "Cu", "Cu", "Cu", "Cu", "Ga", "Ga", "Ga", "Ga", "Ga", "Ga", "Ga", "Ga", "Cu", "Cu", "Cu", "Cu", "Ga", "Ga", "Ga", "Ga", "Ga", "Ga", "Ga", "Ga", "Cu", "Cu", "Cu", "Cu"], "cartesian_positions_angstrom": [[2.774, 8.484, -17.048], [5.888, 8.613, -17.006], [0.101, 0.194, -16.835], [2.837, 2.732, -16.831], [2.829, 0.111, -16.808], [5.83, 6.05, -16.728], [3.002, 5.878, -16.694], [5.744, 2.811, -16.639], [4.229, 9.964, -15.722], [7.374, 10.353, -15.69], [1.527, 4.325, -15.211], [4.344, 7.467, -15.107], [4.331, 0.832, -14.758], [3.897, 3.53, -14.577], [1.492, 0.086, -14.447], [5.972, 9.103, -14.147], [5.493, 5.456, -14.025], [2.376, 6.409, -13.988], [2.705, 9.055, -13.912], [1.256, 2.385, -13.612], [4.364, 1.117, -12.316], [4.376, 10.951, -12.233], [2.825, 5.909, -12.196], [5.765, 5.869, -12.19], [2.887, 9.813, -12.174], [5.879, 9.813, -12.158], [2.739, 2.141, -12.096], [5.913, 2.166, -12.086], [3.109, 4.052, -11.982], [5.736, 7.768, -11.997], [4.351, 0.069, -10.773], [7.35, 10.024, -10.734], [7.144, 7.99, -10.699], [4.371, 11.884, -10.652], [2.896, 6.974, -10.674], [5.86, 4.866, -10.638], [1.635, 3.918, -10.61], [4.495, 7.852, -10.605], [1.369, 1.904, -10.583], [4.261, 3.994, -10.531], [5.927, 9.824, -9.192], [4.36, 1.063, -9.179], [2.712, 9.952, -9.189], [4.338, 10.802, -9.143], [2.781, 2.06, -9.129], [5.959, 1.966, -9.112], [2.861, 5.997, -9.121], [5.878, 5.916, -9.123], [5.707, 7.841, -9.049], [2.995, 4.065, -9.025], [4.31, 0.048, -7.645], [4.382, 11.831, -7.622], [7.115, 8.027, -7.627], [4.49, 7.932, -7.584], [1.586, 3.879, -7.6], [7.335, 10.026, -7.618], [2.888, 7.038, -7.596], [5.816, 4.874, -7.59], [4.211, 3.991, -7.563], [1.364, 1.862, -7.576], [4.34, 10.819, -6.072], [4.349, 1.063, -6.088], [2.984, 4.064, -6.043], [5.709, 7.844, -6.047], [2.727, 9.942, -6.102], [5.957, 1.949, -6.087], [5.928, 9.838, -6.106], [2.766, 2.054, -6.097], [2.844, 6.001, -6.088], [5.856, 5.914, -6.084], [5.802, 4.873, -4.557], [2.89, 7.029, -4.557], [7.328, 10.013, -4.557], [1.364, 1.888, -4.557], [4.192, 3.996, -4.557], [4.5, 7.906, -4.557], [1.58, 3.888, -4.557], [7.111, 8.013, -4.557], [4.309, 0.045, -4.557], [4.382, 11.857, -4.557], [4.339, 10.824, -3.038], [4.352, 1.078, -3.038], [2.982, 4.062, -3.038], [5.709, 7.839, -3.038], [2.729, 9.947, -3.038], [5.962, 1.955, -3.038], [5.926, 9.839, -3.038], [2.766, 2.062, -3.038], [2.847, 5.996, -3.038], [5.844, 5.906, -3.038], [5.802, 4.873, -1.519], [2.89, 7.029, -1.519], [7.328, 10.013, -1.519], [1.364, 1.888, -1.519], [4.192, 3.996, -1.519], [4.5, 7.906, -1.519], [1.58, 3.888, -1.519], [7.111, 8.013, -1.519], [4.309, 0.045, -1.519], [4.382, 11.857, -1.519], [4.339, 10.824, 0.0], [4.352, 1.078, 0.0], [2.982, 4.062, 0.0], [5.709, 7.839, 0.0], [2.729, 9.947, 0.0], [5.962, 1.955, 0.0], [5.926, 9.839, 0.0], [2.766, 2.062, 0.0], [2.847, 5.996, 0.0], [5.844, 5.906, 0.0], [5.802, 4.873, 1.519], [2.89, 7.029, 1.519], [7.328, 10.013, 1.519], [1.364, 1.888, 1.519], [4.192, 3.996, 1.519], [4.5, 7.906, 1.519], [1.58, 3.888, 1.519], [7.111, 8.013, 1.519], [4.309, 0.045, 1.519], [4.382, 11.857, 1.519], [4.339, 10.824, 3.038], [4.352, 1.078, 3.038], [2.982, 4.062, 3.038], [5.709, 7.839, 3.038], [2.729, 9.947, 3.038], [5.962, 1.955, 3.038], [5.926, 9.839, 3.038], [2.766, 2.062, 3.038], [2.847, 5.996, 3.038], [5.844, 5.906, 3.038], [5.802, 4.873, 4.557], [2.89, 7.029, 4.557], [7.328, 10.013, 4.557], [1.364, 1.888, 4.557], [4.192, 3.996, 4.557], [4.5, 7.906, 4.557], [1.58, 3.888, 4.557], [7.111, 8.013, 4.557], [4.309, 0.045, 4.557], [4.382, 11.857, 4.557], [4.347, 10.834, 6.077], [4.348, 1.078, 6.077], [2.989, 4.06, 6.056], [5.714, 7.825, 6.026], [2.741, 9.945, 6.078], [5.956, 1.966, 6.095], [5.93, 9.84, 6.1], [2.766, 2.073, 6.118], [2.838, 5.985, 6.084], [5.848, 5.891, 6.106], [7.338, 10.035, 7.557], [1.347, 1.883, 7.594], [4.48, 7.909, 7.544], [2.88, 7.015, 7.591], [7.11, 8.008, 7.595], [5.797, 4.877, 7.638], [4.184, 4.001, 7.628], [4.404, 11.86, 7.623], [1.567, 3.883, 7.66], [4.316, 0.063, 7.63], [5.696, 7.853, 8.984], [2.786, 9.923, 9.058], [2.969, 4.067, 9.104], [2.81, 5.999, 9.14], [5.97, 9.838, 9.13], [4.39, 10.821, 9.142], [5.956, 1.938, 9.156], [5.82, 5.924, 9.185], [4.34, 1.07, 9.169], [2.76, 2.07, 9.194], [4.395, 7.994, 10.474], [7.475, 10.034, 10.55], [7.096, 8.082, 10.615], [1.352, 1.815, 10.633], [2.839, 7.034, 10.652], [4.169, 4.049, 10.694], [4.296, -0.003, 10.699], [4.337, 11.745, 10.725], [5.774, 4.93, 10.756], [1.529, 3.924, 10.744], [5.623, 7.898, 11.834], [2.914, 4.089, 12.11], [2.741, 1.993, 12.112], [5.927, 1.938, 12.171], [2.67, 9.82, 12.203], [2.847, 6.072, 12.203], [5.776, 6.118, 12.226], [4.332, 0.965, 12.312], [4.243, 10.875, 12.434], [5.7, 9.582, 12.545], [1.438, 1.253, 13.474], [7.302, 9.624, 13.746], [2.96, 6.553, 14.029], [5.834, 5.955, 14.176], [5.806, 3.483, 14.504], [3.008, 3.684, 14.568], [4.282, 0.024, 14.599], [7.182, 7.776, 15.369], [4.528, 7.655, 15.533], [1.537, 1.995, 15.74], [4.381, 2.028, 15.881], [2.985, 9.418, 16.641], [5.81, 9.464, 16.726], [2.936, 6.132, 16.883], [0.088, 0.132, 16.823], [2.89, 0.122, 16.866], [5.897, 6.074, 16.994], [2.933, 3.632, 17.167], [5.872, 3.56, 17.193], [4.392, 7.739, 18.267], [7.323, 7.82, 18.187], [4.384, 1.779, 18.406], [1.534, 1.791, 18.346], [2.937, 6.128, 19.683], [5.868, 6.116, 19.7], [2.957, 0.062, 19.641], [0.053, 0.077, 19.604], [2.958, 3.56, 19.769], [5.866, 3.533, 19.759], [5.855, 9.434, 19.572], [2.955, 9.44, 19.557], [4.407, 7.819, 21.031], [7.299, 7.814, 21.046], [4.41, 1.824, 21.036], [1.511, 1.831, 21.039], [2.964, 6.12, 22.421], [5.839, 6.139, 22.431], [2.958, 0.11, 22.312], [0.062, 0.118, 22.311], [2.968, 3.581, 22.434], [5.859, 3.584, 22.414], [5.852, 9.461, 22.429], [2.955, 9.487, 22.362], [4.332, 7.823, 23.836], [7.368, 7.767, 23.753], [4.412, 1.783, 23.673], [1.511, 1.893, 23.702]]}, "structure_relaxed_in_r2scan": {"lattice_angstrom": [[5.808, 0.0, 0.0], [2.884, 11.902, 0.0], [2.967, 3.236, 41.903]], "species": ["Ga", "Ga", "Ga", "Ga", "Ga", "Ga", "Ga", "Ga", "Cu", "Cu", "Cu", "Cu", "Ga", "Ga", "Ga", "Ga", "Ga", "Ga", "Ga", "Ga", "Ga", "Ga", "O", "O", "O", "O", "O", "O", "Ga", "Ga", "O", "Ga", "O", "O", "Ga", "Ga", "O", "O", "Ga", "O", "O", "Ga", "O", "Ga", "O", "O", "O", "O", "Ga", "Ga", "O", "O", "O", "O", "O", "Ga", "Ga", "Ga", "O", "Ga", "Ga", "Ga", "Ga", "Ga", "O", "O", "O", "O", "O", "O", "Ga", "Ga", "Ga", "Ga", "O", "O", "O", "O", "O", "O", "Ga", "Ga", "Ga", "Ga", "O", "O", "O", "O", "O", "O", "Ga", "Ga", "Ga", "Ga", "O", "O", "O", "O", "O", "O", "Ga", "Ga", "Ga", "Ga", "O", "O", "O", "O", "O", "O", "Ga", "Ga", "Ga", "Ga", "O", "O", "O", "O", "O", "O", "Ga", "Ga", "Ga", "Ga", "O", "O", "O", "O", "O", "O", "Ga", "Ga", "Ga", "Ga", "O", "O", "O", "O", "O", "O", "Ga", "Ga", "Ga", "Ga", "O", "O", "O", "O", "O", "O", "Ga", "Ga", "O", "Ga", "O", "Ga", "O", "O", "O", "O", "Ga", "O", "Ga", "O", "O", "Ga", "O", "O", "Ga", "O", "O", "Ga", "O", "Ga", "Ga", "O", "O", "O", "Ga", "O", "Ga", "Ga", "O", "O", "O", "O", "O", "Ga", "Ga", "O", "Ga", "Ga", "Ga", "Ga", "Ga", "Ga", "Ga", "Cu", "Cu", "Cu", "Cu", "Ga", "Ga", "Ga", "Ga", "Ga", "Ga", "Ga", "Ga", "Cu", "Cu", "Cu", "Cu", "Ga", "Ga", "Ga", "Ga", "Ga", "Ga", "Ga", "Ga", "Cu", "Cu", "Cu", "Cu", "Ga", "Ga", "Ga", "Ga", "Ga", "Ga", "Ga", "Ga", "Cu", "Cu", "Cu", "Cu"], "cartesian_positions_angstrom": [[2.75, 8.506, -17.05], [5.875, 8.635, -16.987], [0.103, 0.225, -16.769], [2.858, 2.812, -16.825], [2.8, 0.16, -16.768], [5.812, 6.036, -16.721], [2.997, 5.843, -16.668], [5.736, 2.895, -16.621], [4.203, 9.992, -15.692], [7.326, 10.421, -15.647], [1.507, 4.358, -15.197], [4.301, 7.503, -15.138], [4.327, 0.883, -14.761], [3.847, 3.617, -14.539], [1.562, 0.123, -14.455], [5.989, 9.013, -14.184], [5.482, 5.498, -14.044], [2.42, 6.397, -13.992], [2.671, 9.068, -13.92], [1.213, 2.433, -13.62], [4.353, 1.11, -12.318], [4.406, 10.959, -12.257], [2.822, 5.903, -12.176], [5.767, 5.906, -12.191], [2.912, 9.808, -12.165], [5.886, 9.8, -12.074], [2.748, 2.14, -12.034], [5.908, 2.162, -12.064], [3.086, 4.04, -11.967], [5.74, 7.806, -11.978], [4.355, 0.062, -10.759], [7.381, 10.026, -10.75], [7.145, 7.988, -10.639], [4.368, 11.886, -10.647], [2.896, 6.972, -10.67], [5.852, 4.889, -10.653], [1.62, 3.928, -10.568], [4.492, 7.85, -10.58], [1.357, 1.901, -10.594], [4.257, 4.011, -10.518], [5.928, 9.827, -9.135], [4.358, 1.055, -9.187], [2.716, 9.963, -9.172], [4.345, 10.812, -9.154], [2.78, 2.058, -9.091], [5.959, 1.952, -9.095], [2.859, 5.994, -9.106], [5.876, 5.918, -9.111], [5.714, 7.848, -9.061], [2.993, 4.061, -9.037], [4.309, 0.046, -7.637], [4.38, 11.835, -7.614], [7.117, 8.021, -7.593], [4.495, 7.916, -7.572], [1.585, 3.881, -7.572], [7.33, 10.024, -7.632], [2.891, 7.031, -7.594], [5.816, 4.881, -7.594], [4.21, 4.0, -7.554], [1.367, 1.862, -7.586], [4.338, 10.821, -6.083], [4.352, 1.06, -6.099], [2.982, 4.058, -6.061], [5.714, 7.849, -6.064], [2.72, 9.955, -6.091], [5.963, 1.938, -6.075], [5.927, 9.842, -6.074], [2.768, 2.051, -6.071], [2.844, 5.996, -6.074], [5.852, 5.915, -6.072], [5.802, 4.873, -4.557], [2.89, 7.029, -4.557], [7.328, 10.013, -4.557], [1.364, 1.888, -4.557], [4.192, 3.996, -4.557], [4.5, 7.906, -4.557], [1.58, 3.888, -4.557], [7.111, 8.013, -4.557], [4.309, 0.045, -4.557], [4.382, 11.857, -4.557], [4.339, 10.824, -3.038], [4.352, 1.078, -3.038], [2.982, 4.062, -3.038], [5.709, 7.839, -3.038], [2.729, 9.947, -3.038], [5.962, 1.955, -3.038], [5.926, 9.839, -3.038], [2.766, 2.062, -3.038], [2.847, 5.996, -3.038], [5.844, 5.906, -3.038], [5.802, 4.873, -1.519], [2.89, 7.029, -1.519], [7.328, 10.013, -1.519], [1.364, 1.888, -1.519], [4.192, 3.996, -1.519], [4.5, 7.906, -1.519], [1.58, 3.888, -1.519], [7.111, 8.013, -1.519], [4.309, 0.045, -1.519], [4.382, 11.857, -1.519], [4.339, 10.824, 0.0], [4.352, 1.078, 0.0], [2.982, 4.062, 0.0], [5.709, 7.839, 0.0], [2.729, 9.947, 0.0], [5.962, 1.955, 0.0], [5.926, 9.839, 0.0], [2.766, 2.062, 0.0], [2.847, 5.996, 0.0], [5.844, 5.906, 0.0], [5.802, 4.873, 1.519], [2.89, 7.029, 1.519], [7.328, 10.013, 1.519], [1.364, 1.888, 1.519], [4.192, 3.996, 1.519], [4.5, 7.906, 1.519], [1.58, 3.888, 1.519], [7.111, 8.013, 1.519], [4.309, 0.045, 1.519], [4.382, 11.857, 1.519], [4.339, 10.824, 3.038], [4.352, 1.078, 3.038], [2.982, 4.062, 3.038], [5.709, 7.839, 3.038], [2.729, 9.947, 3.038], [5.962, 1.955, 3.038], [5.926, 9.839, 3.038], [2.766, 2.062, 3.038], [2.847, 5.996, 3.038], [5.844, 5.906, 3.038], [5.802, 4.873, 4.557], [2.89, 7.029, 4.557], [7.328, 10.013, 4.557], [1.364, 1.888, 4.557], [4.192, 3.996, 4.557], [4.5, 7.906, 4.557], [1.58, 3.888, 4.557], [7.111, 8.013, 4.557], [4.309, 0.045, 4.557], [4.382, 11.857, 4.557], [4.346, 10.834, 6.084], [4.352, 1.077, 6.087], [2.986, 4.059, 6.078], [5.717, 7.829, 6.044], [2.735, 9.957, 6.066], [5.964, 1.955, 6.082], [5.931, 9.844, 6.073], [2.767, 2.069, 6.086], [2.839, 5.987, 6.074], [5.843, 5.894, 6.093], [7.336, 10.035, 7.569], [1.355, 1.887, 7.604], [4.485, 7.901, 7.535], [2.884, 7.012, 7.596], [7.112, 8.007, 7.563], [5.799, 4.885, 7.641], [4.182, 4.017, 7.617], [4.401, 11.862, 7.608], [1.571, 3.89, 7.626], [4.313, 0.061, 7.62], [5.704, 7.858, 8.994], [2.781, 9.934, 9.045], [2.971, 4.072, 9.124], [2.816, 6.006, 9.134], [5.969, 9.84, 9.086], [4.39, 10.822, 9.138], [5.952, 1.935, 9.128], [5.827, 5.928, 9.17], [4.336, 1.059, 9.178], [2.76, 2.071, 9.142], [4.409, 7.988, 10.462], [7.493, 10.034, 10.574], [7.106, 8.078, 10.574], [1.338, 1.824, 10.628], [2.853, 7.032, 10.669], [4.184, 4.059, 10.67], [4.299, -0.011, 10.69], [4.341, 11.762, 10.689], [5.787, 4.943, 10.762], [1.545, 3.937, 10.695], [5.642, 7.908, 11.827], [2.932, 4.069, 12.107], [2.732, 1.975, 12.037], [5.919, 1.95, 12.134], [2.731, 9.82, 12.176], [2.858, 6.075, 12.209], [5.783, 6.133, 12.22], [4.326, 0.968, 12.33], [4.291, 10.9, 12.42], [5.774, 9.621, 12.44], [1.433, 1.27, 13.457], [7.364, 9.589, 13.743], [2.928, 6.545, 14.064], [5.852, 5.958, 14.197], [5.812, 3.539, 14.591], [3.002, 3.707, 14.544], [4.303, -0.008, 14.607], [7.142, 7.784, 15.369], [4.526, 7.614, 15.571], [1.541, 1.996, 15.708], [4.338, 2.023, 15.851], [2.975, 9.41, 16.678], [5.795, 9.459, 16.754], [2.907, 6.129, 16.835], [0.092, 0.138, 16.761], [2.856, 0.109, 16.796], [5.911, 6.054, 16.986], [2.917, 3.623, 17.138], [5.836, 3.518, 17.215], [4.381, 7.73, 18.221], [7.321, 7.828, 18.147], [4.346, 1.74, 18.363], [1.54, 1.772, 18.297], [2.927, 6.144, 19.637], [5.876, 6.145, 19.651], [2.931, 0.061, 19.618], [0.039, 0.092, 19.562], [2.938, 3.538, 19.741], [5.844, 3.499, 19.767], [5.838, 9.397, 19.57], [2.954, 9.397, 19.57], [4.409, 7.767, 21.002], [7.298, 7.774, 21.066], [4.389, 1.801, 21.029], [1.509, 1.801, 21.039], [2.982, 6.055, 22.377], [5.845, 6.068, 22.364], [2.947, 0.068, 22.27], [0.036, 0.078, 22.265], [2.949, 3.514, 22.426], [5.861, 3.508, 22.403], [5.856, 9.395, 22.409], [2.962, 9.437, 22.336], [4.352, 7.739, 23.721], [7.375, 7.687, 23.701], [4.415, 1.725, 23.667], [1.509, 1.834, 23.711]]}}, {"contact_face": "(101)", "contact_strains_percent": [3.1, -7.0], "area_angstrom2": 69.1, "formula": "Cu18Ga98O90", "electron_barrier_eV": 0.44, "hole_barrier_eV": 3.74, "interface_energy_J_per_m2": 1.36, "k_mesh": [6, 2, 1], "largest_force_eV_per_angstrom": 0.092, "relaxation_settled": true, "thickest_mixed_layer_angstrom": 0.0, "contact_atoms": 56, "contact_atoms_over_3.6_angstrom_from_the_semiconductors": 38, "structure_from_the_learned_potential": {"lattice_angstrom": [[5.808, 0.0, 0.0], [2.884, 11.902, 0.0], [1.148, -5.626, 35.925]], "species": ["Ga", "Ga", "Ga", "Ga", "Cu", "Cu", "Cu", "Cu", "Ga", "Ga", "Cu", "Ga", "Ga", "Ga", "Ga", "Ga", "O", "Ga", "Ga", "O", "O", "O", "Ga", "O", "O", "Ga", "O", "Ga", "O", "O", "O", "Ga", "O", "Ga", "O", "Ga", "Ga", "Ga", "Ga", "Ga", "O", "O", "O", "O", "O", "O", "Ga", "Ga", "Ga", "Ga", "O", "O", "O", "O", "O", "O", "Ga", "Ga", "Ga", "Ga", "O", "O", "O", "O", "O", "O", "Ga", "Ga", "Ga", "Ga", "O", "O", "O", "O", "O", "O", "Ga", "Ga", "Ga", "Ga", "O", "O", "O", "O", "O", "O", "Ga", "Ga", "Ga", "Ga", "O", "O", "O", "O", "O", "O", "Ga", "Ga", "Ga", "Ga", "O", "O", "O", "O", "O", "O", "Ga", "Ga", "Ga", "Ga", "O", "O", "O", "O", "O", "O", "Ga", "Ga", "Ga", "Ga", "O", "O", "O", "O", "O", "O", "Ga", "Ga", "O", "Ga", "O", "Ga", "O", "O", "O", "O", "Ga", "O", "Ga", "O", "O", "O", "O", "Ga", "Ga", "O", "O", "Ga", "Ga", "O", "Ga", "O", "O", "O", "Ga", "O", "Ga", "O", "Ga", "O", "O", "O", "O", "Ga", "Ga", "O", "Ga", "Ga", "Ga", "Ga", "Ga", "Cu", "Ga", "Ga", "Cu", "Cu", "Cu", "Cu", "Ga", "Ga", "Ga", "Ga", "Ga", "Ga", "Ga", "Ga", "Cu", "Cu", "Cu", "Cu", "Ga", "Ga", "Ga", "Ga", "Ga", "Ga", "Ga", "Ga", "Cu", "Cu", "Cu", "Cu", "Ga", "Ga", "Ga", "Ga"], "cartesian_positions_angstrom": [[5.228, 8.033, -13.53], [2.306, 7.973, -13.411], [2.436, 2.064, -13.198], [5.198, 2.293, -13.178], [3.627, 10.081, -12.718], [6.613, 10.125, -12.67], [3.765, 4.323, -12.449], [1.089, 4.081, -12.341], [5.042, 0.206, -11.746], [4.952, 11.832, -11.618], [6.539, 7.754, -11.469], [4.046, 8.098, -11.23], [2.442, 5.995, -11.144], [5.414, 5.517, -11.046], [1.392, 2.323, -10.673], [7.358, 9.779, -10.441], [3.013, 2.363, -9.51], [4.488, 1.079, -9.415], [4.441, 10.975, -9.293], [2.72, 5.814, -9.166], [6.079, 2.081, -9.132], [5.611, 5.789, -9.155], [5.741, 7.775, -9.067], [2.822, 10.022, -9.084], [5.984, 9.902, -9.002], [3.051, 4.059, -8.8], [4.348, 0.19, -7.738], [2.89, 6.986, -7.694], [4.413, 11.899, -7.647], [7.129, 7.981, -7.672], [4.495, 7.866, -7.628], [5.83, 4.859, -7.612], [1.587, 3.829, -7.553], [7.334, 10.123, -7.58], [4.269, 3.9, -7.44], [1.25, 1.861, -7.494], [4.348, 10.845, -6.102], [4.303, 1.068, -6.103], [2.968, 4.074, -5.975], [5.709, 7.832, -6.059], [2.723, 9.989, -6.109], [5.901, 1.972, -6.032], [5.931, 9.844, -6.117], [2.722, 2.053, -6.096], [2.862, 6.0, -6.119], [5.881, 5.899, -6.098], [5.802, 4.873, -4.557], [2.89, 7.029, -4.557], [7.328, 10.013, -4.557], [1.364, 1.888, -4.557], [4.192, 3.996, -4.557], [4.5, 7.906, -4.557], [1.58, 3.888, -4.557], [7.111, 8.013, -4.557], [4.309, 0.045, -4.557], [4.382, 11.857, -4.557], [4.339, 10.824, -3.038], [4.352, 1.078, -3.038], [2.982, 4.062, -3.038], [5.709, 7.839, -3.038], [2.729, 9.947, -3.038], [5.962, 1.955, -3.038], [5.926, 9.839, -3.038], [2.766, 2.062, -3.038], [2.847, 5.996, -3.038], [5.844, 5.906, -3.038], [5.802, 4.873, -1.519], [2.89, 7.029, -1.519], [7.328, 10.013, -1.519], [1.364, 1.888, -1.519], [4.192, 3.996, -1.519], [4.5, 7.906, -1.519], [1.58, 3.888, -1.519], [7.111, 8.013, -1.519], [4.309, 0.045, -1.519], [4.382, 11.857, -1.519], [4.339, 10.824, 0.0], [4.352, 1.078, 0.0], [2.982, 4.062, 0.0], [5.709, 7.839, 0.0], [2.729, 9.947, 0.0], [5.962, 1.955, 0.0], [5.926, 9.839, 0.0], [2.766, 2.062, 0.0], [2.847, 5.996, 0.0], [5.844, 5.906, 0.0], [5.802, 4.873, 1.519], [2.89, 7.029, 1.519], [7.328, 10.013, 1.519], [1.364, 1.888, 1.519], [4.192, 3.996, 1.519], [4.5, 7.906, 1.519], [1.58, 3.888, 1.519], [7.111, 8.013, 1.519], [4.309, 0.045, 1.519], [4.382, 11.857, 1.519], [4.339, 10.824, 3.038], [4.352, 1.078, 3.038], [2.982, 4.062, 3.038], [5.709, 7.839, 3.038], [2.729, 9.947, 3.038], [5.962, 1.955, 3.038], [5.926, 9.839, 3.038], [2.766, 2.062, 3.038], [2.847, 5.996, 3.038], [5.844, 5.906, 3.038], [5.802, 4.873, 4.557], [2.89, 7.029, 4.557], [7.328, 10.013, 4.557], [1.364, 1.888, 4.557], [4.192, 3.996, 4.557], [4.5, 7.906, 4.557], [1.58, 3.888, 4.557], [7.111, 8.013, 4.557], [4.309, 0.045, 4.557], [4.382, 11.857, 4.557], [4.35, 10.84, 6.084], [4.35, 1.08, 6.076], [2.988, 4.058, 6.06], [5.714, 7.824, 6.025], [2.744, 9.95, 6.074], [5.96, 1.96, 6.099], [5.931, 9.843, 6.095], [2.765, 2.069, 6.115], [2.835, 5.984, 6.082], [5.846, 5.889, 6.106], [7.338, 10.042, 7.543], [1.354, 1.877, 7.597], [4.477, 7.916, 7.534], [2.879, 7.017, 7.588], [7.112, 8.017, 7.586], [5.792, 4.87, 7.636], [4.178, 3.992, 7.631], [1.562, 3.876, 7.663], [4.316, 0.066, 7.628], [4.406, 11.853, 7.641], [5.699, 7.849, 8.969], [2.778, 9.936, 9.052], [2.96, 4.07, 9.116], [5.963, 9.848, 9.121], [2.805, 6.008, 9.139], [5.966, 1.908, 9.165], [5.815, 5.926, 9.174], [4.382, 10.819, 9.169], [4.335, 1.071, 9.171], [2.752, 2.057, 9.188], [4.402, 8.019, 10.451], [7.432, 10.04, 10.511], [1.355, 1.772, 10.63], [7.089, 8.085, 10.588], [2.842, 7.057, 10.646], [4.182, 4.047, 10.681], [4.266, -0.001, 10.702], [1.546, 3.933, 10.735], [5.786, 4.93, 10.746], [4.334, 11.701, 10.799], [5.617, 7.855, 11.81], [2.697, 2.003, 12.06], [2.934, 4.15, 12.115], [5.859, 1.874, 12.134], [2.582, 9.818, 12.173], [3.069, 6.137, 12.196], [5.951, 6.111, 12.21], [4.238, 0.928, 12.346], [4.173, 10.814, 12.468], [5.635, 9.526, 12.577], [1.321, 2.135, 13.485], [7.263, 9.588, 13.708], [3.241, 6.411, 14.087], [6.206, 5.934, 14.186], [4.615, 3.816, 14.268], [2.113, 4.17, 14.514], [3.691, 0.072, 14.662], [3.626, 11.706, 14.786], [7.569, 7.84, 15.392], [4.892, 7.593, 15.504], [2.043, 1.788, 15.718], [5.032, 1.826, 15.752], [3.459, 9.622, 16.227], [6.229, 9.849, 16.252], [6.348, 3.939, 16.45], [3.433, 3.882, 16.568], [3.534, 0.629, 17.382], [0.607, 0.582, 17.426], [6.341, 6.585, 17.272], [3.38, 6.662, 17.27], [4.959, 2.644, 18.245], [1.991, 2.604, 18.221], [7.748, 8.66, 18.034], [4.91, 8.583, 18.102], [6.326, 10.6, 19.045], [3.458, 10.532, 19.015], [6.351, 4.708, 18.992], [3.424, 4.734, 18.981], [3.462, 1.579, 19.975], [0.579, 1.55, 19.985], [6.365, 7.594, 19.933], [3.427, 7.659, 19.96], [4.851, 3.649, 20.72], [2.009, 3.683, 20.744], [7.782, 9.611, 20.871], [4.944, 9.536, 20.946], [6.354, 11.607, 21.705], [3.5, 11.531, 21.707], [6.275, 5.657, 21.588], [3.389, 5.703, 21.539]]}, "structure_relaxed_in_r2scan": {"lattice_angstrom": [[5.808, 0.0, 0.0], [2.884, 11.902, 0.0], [1.102, -5.325, 35.682]], "species": ["Ga", "Ga", "Ga", "Ga", "Cu", "Cu", "Cu", "Cu", "Ga", "Ga", "Cu", "Ga", "Ga", "Ga", "Ga", "Ga", "O", "Ga", "Ga", "O", "O", "O", "Ga", "O", "O", "Ga", "O", "Ga", "O", "O", "O", "Ga", "O", "Ga", "O", "Ga", "Ga", "Ga", "Ga", "Ga", "O", "O", "O", "O", "O", "O", "Ga", "Ga", "Ga", "Ga", "O", "O", "O", "O", "O", "O", "Ga", "Ga", "Ga", "Ga", "O", "O", "O", "O", "O", "O", "Ga", "Ga", "Ga", "Ga", "O", "O", "O", "O", "O", "O", "Ga", "Ga", "Ga", "Ga", "O", "O", "O", "O", "O", "O", "Ga", "Ga", "Ga", "Ga", "O", "O", "O", "O", "O", "O", "Ga", "Ga", "Ga", "Ga", "O", "O", "O", "O", "O", "O", "Ga", "Ga", "Ga", "Ga", "O", "O", "O", "O", "O", "O", "Ga", "Ga", "Ga", "Ga", "O", "O", "O", "O", "O", "O", "Ga", "Ga", "O", "Ga", "O", "Ga", "O", "O", "O", "O", "Ga", "O", "Ga", "O", "O", "O", "O", "Ga", "Ga", "O", "O", "Ga", "Ga", "O", "Ga", "O", "O", "O", "Ga", "O", "Ga", "O", "Ga", "O", "O", "O", "O", "Ga", "Ga", "O", "Ga", "Ga", "Ga", "Ga", "Ga", "Cu", "Ga", "Ga", "Cu", "Cu", "Cu", "Cu", "Ga", "Ga", "Ga", "Ga", "Ga", "Ga", "Ga", "Ga", "Cu", "Cu", "Cu", "Cu", "Ga", "Ga", "Ga", "Ga", "Ga", "Ga", "Ga", "Ga", "Cu", "Cu", "Cu", "Cu", "Ga", "Ga", "Ga", "Ga"], "cartesian_positions_angstrom": [[5.26, 8.156, -13.439], [2.313, 7.867, -13.314], [2.517, 2.064, -13.022], [5.263, 2.328, -13.043], [3.583, 10.047, -12.582], [6.693, 10.096, -12.586], [3.752, 4.305, -12.393], [1.105, 4.077, -12.252], [4.961, 0.202, -11.723], [4.996, 11.811, -11.598], [6.501, 7.719, -11.42], [4.117, 7.954, -11.234], [2.434, 6.008, -11.156], [5.39, 5.553, -11.032], [1.313, 2.226, -10.67], [7.916, 9.399, -10.59], [2.916, 2.322, -9.42], [4.435, 1.063, -9.427], [4.525, 10.99, -9.274], [2.726, 5.795, -9.162], [6.019, 2.091, -9.111], [5.657, 5.855, -9.143], [5.759, 7.878, -9.03], [2.855, 10.089, -9.04], [5.926, 9.831, -8.893], [3.016, 4.04, -8.805], [4.323, 0.187, -7.738], [2.888, 6.958, -7.689], [4.416, 11.932, -7.629], [7.146, 7.973, -7.616], [4.485, 7.839, -7.595], [5.814, 4.894, -7.621], [1.567, 3.848, -7.523], [7.33, 10.13, -7.622], [4.256, 3.928, -7.45], [1.234, 1.882, -7.508], [4.346, 10.851, -6.12], [4.3, 1.062, -6.117], [2.968, 4.067, -5.989], [5.712, 7.844, -6.073], [2.706, 10.023, -6.106], [5.901, 1.959, -6.017], [5.923, 9.849, -6.064], [2.724, 2.059, -6.068], [2.856, 5.989, -6.095], [5.868, 5.903, -6.08], [5.802, 4.873, -4.557], [2.89, 7.029, -4.557], [7.328, 10.013, -4.557], [1.364, 1.888, -4.557], [4.192, 3.996, -4.557], [4.5, 7.906, -4.557], [1.58, 3.888, -4.557], [7.111, 8.013, -4.557], [4.309, 0.045, -4.557], [4.382, 11.857, -4.557], [4.339, 10.824, -3.038], [4.352, 1.078, -3.038], [2.982, 4.062, -3.038], [5.709, 7.839, -3.038], [2.729, 9.947, -3.038], [5.962, 1.955, -3.038], [5.926, 9.839, -3.038], [2.766, 2.062, -3.038], [2.847, 5.996, -3.038], [5.844, 5.906, -3.038], [5.802, 4.873, -1.519], [2.89, 7.029, -1.519], [7.328, 10.013, -1.519], [1.364, 1.888, -1.519], [4.192, 3.996, -1.519], [4.5, 7.906, -1.519], [1.58, 3.888, -1.519], [7.111, 8.013, -1.519], [4.309, 0.045, -1.519], [4.382, 11.857, -1.519], [4.339, 10.824, 0.0], [4.352, 1.078, 0.0], [2.982, 4.062, 0.0], [5.709, 7.839, 0.0], [2.729, 9.947, 0.0], [5.962, 1.955, 0.0], [5.926, 9.839, 0.0], [2.766, 2.062, 0.0], [2.847, 5.996, 0.0], [5.844, 5.906, 0.0], [5.802, 4.873, 1.519], [2.89, 7.029, 1.519], [7.328, 10.013, 1.519], [1.364, 1.888, 1.519], [4.192, 3.996, 1.519], [4.5, 7.906, 1.519], [1.58, 3.888, 1.519], [7.111, 8.013, 1.519], [4.309, 0.045, 1.519], [4.382, 11.857, 1.519], [4.339, 10.824, 3.038], [4.352, 1.078, 3.038], [2.982, 4.062, 3.038], [5.709, 7.839, 3.038], [2.729, 9.947, 3.038], [5.962, 1.955, 3.038], [5.926, 9.839, 3.038], [2.766, 2.062, 3.038], [2.847, 5.996, 3.038], [5.844, 5.906, 3.038], [5.802, 4.873, 4.557], [2.89, 7.029, 4.557], [7.328, 10.013, 4.557], [1.364, 1.888, 4.557], [4.192, 3.996, 4.557], [4.5, 7.906, 4.557], [1.58, 3.888, 4.557], [7.111, 8.013, 4.557], [4.309, 0.045, 4.557], [4.382, 11.857, 4.557], [4.352, 10.838, 6.094], [4.357, 1.073, 6.092], [2.984, 4.048, 6.08], [5.718, 7.827, 6.041], [2.743, 9.956, 6.06], [5.977, 1.935, 6.097], [5.935, 9.843, 6.071], [2.77, 2.058, 6.084], [2.841, 5.98, 6.07], [5.845, 5.889, 6.093], [7.347, 10.03, 7.557], [1.372, 1.862, 7.625], [4.485, 7.899, 7.531], [2.887, 7.001, 7.593], [7.118, 8.005, 7.558], [5.798, 4.866, 7.632], [4.184, 3.993, 7.613], [1.569, 3.87, 7.629], [4.324, 0.05, 7.622], [4.415, 11.834, 7.643], [5.71, 7.839, 8.982], [2.792, 9.927, 9.042], [2.968, 4.045, 9.126], [5.975, 9.824, 9.094], [2.817, 5.988, 9.123], [5.989, 1.86, 9.174], [5.827, 5.92, 9.151], [4.398, 10.809, 9.189], [4.344, 1.044, 9.189], [2.767, 2.04, 9.123], [4.424, 7.974, 10.461], [7.466, 9.997, 10.531], [1.354, 1.745, 10.691], [7.118, 8.043, 10.553], [2.87, 6.999, 10.664], [4.199, 4.056, 10.646], [4.263, -0.059, 10.68], [1.536, 3.922, 10.675], [5.796, 4.938, 10.742], [4.362, 11.68, 10.81], [5.663, 7.844, 11.814], [2.765, 2.052, 11.939], [2.926, 4.006, 12.084], [5.825, 1.779, 12.104], [2.645, 9.778, 12.16], [3.031, 6.042, 12.19], [5.952, 6.1, 12.212], [4.15, 0.877, 12.331], [4.232, 10.797, 12.498], [5.736, 9.53, 12.504], [0.743, 2.47, 13.665], [7.351, 9.626, 13.724], [3.282, 6.326, 14.082], [6.242, 5.86, 14.205], [4.555, 3.92, 14.299], [2.175, 4.148, 14.478], [3.68, 0.043, 14.648], [3.695, 11.645, 14.793], [7.569, 7.78, 15.32], [4.926, 7.535, 15.478], [1.983, 1.75, 15.646], [5.091, 1.803, 15.649], [3.42, 9.514, 16.125], [6.163, 9.786, 16.09], [6.369, 3.974, 16.38], [3.416, 3.676, 16.501], [3.543, 0.779, 17.318], [0.588, 0.618, 17.412], [6.401, 6.635, 17.254], [3.354, 6.802, 17.236], [5.035, 2.678, 18.154], [1.904, 2.633, 18.164], [7.674, 8.762, 17.921], [4.971, 8.575, 18.055], [6.238, 10.682, 18.831], [3.48, 10.524, 18.869], [6.334, 4.74, 18.878], [3.414, 4.788, 18.74], [3.451, 1.745, 19.873], [0.564, 1.698, 20.01], [6.428, 7.708, 19.919], [3.384, 7.866, 19.887], [4.749, 3.808, 20.591], [2.072, 3.852, 20.582], [7.698, 9.809, 20.691], [4.991, 9.63, 20.83], [6.274, 11.757, 21.492], [3.501, 11.591, 21.516], [6.235, 5.712, 21.421], [3.384, 5.87, 21.328]]}}, {"contact_face": "(001)", "contact_strains_percent": [5.7, 3.1], "area_angstrom2": 69.1, "formula": "Cu16Ga112O96", "electron_barrier_eV": 0.79, "hole_barrier_eV": 3.4, "interface_energy_J_per_m2": 1.33, "k_mesh": [6, 2, 1], "largest_force_eV_per_angstrom": 0.094, "relaxation_settled": true, "thickest_mixed_layer_angstrom": 0.0, "contact_atoms": 64, "contact_atoms_over_3.6_angstrom_from_the_semiconductors": 48, "structure_from_the_learned_potential": {"lattice_angstrom": [[5.808, 0.0, 0.0], [2.884, 11.902, 0.0], [-1.47, 5.948, 40.095]], "species": ["Ga", "Ga", "Ga", "Ga", "Ga", "Ga", "Ga", "Ga", "Ga", "Ga", "Ga", "Ga", "Ga", "Ga", "Ga", "Ga", "Ga", "Ga", "O", "O", "O", "O", "O", "O", "Ga", "Ga", "O", "O", "Ga", "Ga", "O", "O", "Ga", "Ga", "O", "O", "Ga", "Ga", "O", "O", "O", "O", "O", "O", "Ga", "Ga", "Ga", "Ga", "Ga", "Ga", "O", "O", "O", "O", "O", "O", "Ga", "Ga", "Ga", "Ga", "O", "O", "O", "O", "O", "O", "Ga", "Ga", "Ga", "Ga", "O", "O", "O", "O", "O", "O", "Ga", "Ga", "Ga", "Ga", "O", "O", "O", "O", "O", "O", "Ga", "Ga", "Ga", "Ga", "O", "O", "O", "O", "O", "O", "Ga", "Ga", "Ga", "Ga", "O", "O", "O", "O", "O", "O", "Ga", "Ga", "Ga", "Ga", "O", "O", "O", "O", "O", "O", "Ga", "Ga", "Ga", "Ga", "O", "O", "O", "O", "O", "O", "Ga", "Ga", "Ga", "Ga", "O", "O", "O", "O", "O", "O", "Ga", "Ga", "Ga", "Ga", "O", "O", "O", "O", "O", "O", "Ga", "Ga", "O", "O", "O", "O", "O", "O", "Ga", "Ga", "O", "O", "Ga", "Ga", "Ga", "Ga", "O", "O", "O", "O", "Ga", "Ga", "O", "O", "O", "O", "O", "O", "Ga", "Ga", "Ga", "Ga", "Ga", "Ga", "Ga", "Ga", "Ga", "Ga", "Ga", "Ga", "Ga", "Ga", "Ga", "Ga", "Ga", "Ga", "Cu", "Cu", "Cu", "Cu", "Cu", "Cu", "Cu", "Cu", "Ga", "Ga", "Ga", "Ga", "Ga", "Ga", "Ga", "Ga", "Ga", "Ga", "Ga", "Ga", "Ga", "Ga", "Ga", "Ga", "Cu", "Cu", "Cu", "Cu", "Cu", "Cu", "Cu", "Cu"], "cartesian_positions_angstrom": [[7.244, 5.948, -15.075], [4.335, 5.951, -15.042], [7.157, 8.873, -14.994], [1.511, 3.016, -14.997], [7.243, 11.862, -14.817], [4.316, 11.942, -14.823], [4.41, 3.0, -14.806], [4.272, 8.9, -14.802], [8.168, 9.977, -13.018], [0.498, 1.925, -13.011], [2.847, 5.819, -12.922], [5.822, 6.085, -12.924], [3.884, 0.95, -12.355], [4.789, 10.956, -12.364], [5.541, 8.4, -12.089], [3.144, 3.51, -12.082], [2.849, 7.051, -10.783], [5.842, 4.852, -10.786], [4.328, 0.096, -10.683], [4.355, 11.805, -10.686], [1.621, 3.788, -10.62], [7.072, 8.112, -10.618], [4.408, 8.065, -10.571], [4.284, 3.836, -10.567], [1.298, 1.819, -10.512], [7.388, 10.082, -10.509], [2.856, 6.024, -9.213], [5.839, 5.877, -9.215], [4.321, 1.07, -9.114], [4.368, 10.83, -9.117], [2.733, 2.022, -9.118], [5.955, 9.878, -9.119], [5.714, 7.815, -9.114], [2.978, 4.085, -9.111], [2.754, 9.981, -9.058], [5.935, 1.92, -9.06], [2.894, 7.027, -7.649], [5.796, 4.874, -7.65], [4.304, 0.046, -7.586], [4.391, 11.855, -7.589], [4.18, 4.002, -7.612], [4.512, 7.898, -7.614], [7.114, 8.01, -7.626], [1.577, 3.891, -7.627], [7.322, 10.014, -7.542], [1.369, 1.886, -7.544], [4.343, 10.815, -6.066], [4.348, 1.088, -6.065], [2.983, 4.087, -6.064], [5.707, 7.814, -6.066], [2.74, 9.924, -6.069], [5.951, 1.978, -6.07], [5.925, 9.824, -6.086], [2.765, 2.077, -6.086], [2.848, 6.015, -6.107], [5.848, 5.887, -6.108], [5.802, 4.873, -4.557], [2.89, 7.029, -4.557], [7.328, 10.013, -4.557], [1.364, 1.888, -4.557], [4.192, 3.996, -4.557], [4.5, 7.906, -4.557], [1.58, 3.888, -4.557], [7.111, 8.013, -4.557], [4.309, 0.045, -4.557], [4.382, 11.857, -4.557], [4.339, 10.824, -3.038], [4.352, 1.078, -3.038], [2.982, 4.062, -3.038], [5.709, 7.839, -3.038], [2.729, 9.947, -3.038], [5.962, 1.955, -3.038], [5.926, 9.839, -3.038], [2.766, 2.062, -3.038], [2.847, 5.996, -3.038], [5.844, 5.906, -3.038], [5.802, 4.873, -1.519], [2.89, 7.029, -1.519], [7.328, 10.013, -1.519], [1.364, 1.888, -1.519], [4.192, 3.996, -1.519], [4.5, 7.906, -1.519], [1.58, 3.888, -1.519], [7.111, 8.013, -1.519], [4.309, 0.045, -1.519], [4.382, 11.857, -1.519], [4.339, 10.824, 0.0], [4.352, 1.078, 0.0], [2.982, 4.062, 0.0], [5.709, 7.839, 0.0], [2.729, 9.947, 0.0], [5.962, 1.955, 0.0], [5.926, 9.839, 0.0], [2.766, 2.062, 0.0], [2.847, 5.996, 0.0], [5.844, 5.906, 0.0], [5.802, 4.873, 1.519], [2.89, 7.029, 1.519], [7.328, 10.013, 1.519], [1.364, 1.888, 1.519], [4.192, 3.996, 1.519], [4.5, 7.906, 1.519], [1.58, 3.888, 1.519], [7.111, 8.013, 1.519], [4.309, 0.045, 1.519], [4.382, 11.857, 1.519], [4.339, 10.824, 3.038], [4.352, 1.078, 3.038], [2.982, 4.062, 3.038], [5.709, 7.839, 3.038], [2.729, 9.947, 3.038], [5.962, 1.955, 3.038], [5.926, 9.839, 3.038], [2.766, 2.062, 3.038], [2.847, 5.996, 3.038], [5.844, 5.906, 3.038], [5.802, 4.873, 4.557], [2.89, 7.029, 4.557], [7.328, 10.013, 4.557], [1.364, 1.888, 4.557], [4.192, 3.996, 4.557], [4.5, 7.906, 4.557], [1.58, 3.888, 4.557], [7.111, 8.013, 4.557], [4.309, 0.045, 4.557], [4.382, 11.857, 4.557], [4.342, 10.83, 6.083], [4.35, 1.072, 6.084], [2.982, 4.06, 6.052], [5.709, 7.842, 6.052], [2.73, 9.949, 6.09], [5.96, 1.954, 6.089], [5.927, 9.844, 6.096], [2.764, 2.057, 6.096], [2.844, 5.996, 6.084], [5.852, 5.907, 6.083], [7.33, 10.037, 7.594], [1.362, 1.866, 7.593], [5.804, 4.862, 7.587], [2.888, 7.04, 7.589], [4.492, 7.927, 7.578], [4.199, 3.976, 7.579], [1.578, 3.873, 7.606], [7.114, 8.029, 7.607], [4.386, 11.84, 7.634], [4.311, 0.063, 7.636], [5.714, 7.836, 9.052], [2.978, 4.066, 9.054], [5.855, 5.905, 9.107], [2.841, 5.998, 9.11], [2.72, 9.953, 9.14], [5.973, 1.952, 9.14], [5.923, 9.841, 9.151], [2.77, 2.062, 9.152], [4.335, 10.826, 9.173], [4.357, 1.078, 9.175], [4.475, 7.872, 10.574], [4.216, 4.032, 10.576], [7.322, 10.037, 10.635], [1.37, 1.868, 10.636], [2.86, 7.024, 10.637], [5.831, 4.88, 10.633], [1.611, 3.929, 10.639], [7.081, 7.975, 10.64], [4.378, 11.83, 10.738], [4.317, 0.075, 10.74], [5.649, 7.772, 12.022], [3.043, 4.134, 12.025], [2.818, 9.79, 12.093], [5.873, 2.113, 12.095], [5.962, 9.739, 12.146], [2.728, 2.166, 12.147], [5.822, 5.857, 12.202], [2.872, 6.049, 12.207], [4.377, 10.805, 12.306], [4.312, 1.102, 12.308], [7.49, 9.462, 13.611], [1.193, 2.449, 13.615], [6.256, 5.013, 13.878], [2.441, 6.9, 13.884], [1.49, 0.133, 14.448], [7.206, 11.778, 14.449], [4.873, 7.865, 14.522], [3.826, 4.026, 14.531], [5.726, 2.94, 16.316], [2.946, 8.943, 16.321], [5.771, 5.983, 16.345], [2.887, 5.904, 16.344], [2.814, 2.928, 16.516], [5.851, 8.961, 16.518], [2.876, 11.893, 16.567], [5.78, 11.898, 16.599], [4.316, 10.342, 18.093], [7.272, 10.346, 18.058], [4.347, 1.556, 18.093], [4.38, 4.528, 18.049], [4.281, 7.36, 18.05], [1.389, 1.548, 18.059], [1.329, 4.504, 17.953], [7.33, 7.388, 17.956], [2.881, 8.856, 19.571], [5.801, 8.836, 19.548], [5.772, 11.898, 19.558], [2.856, 3.056, 19.549], [2.849, 5.899, 19.562], [2.867, 11.897, 19.56], [5.777, 3.037, 19.573], [5.81, 5.989, 19.563], [2.884, 8.853, 22.046], [5.803, 8.834, 22.071], [5.776, 11.893, 22.055], [2.858, 3.054, 22.073], [2.853, 5.9, 22.047], [2.868, 11.895, 22.05], [5.779, 3.037, 22.048], [5.809, 5.987, 22.048], [4.313, 10.348, 23.524], [7.274, 10.349, 23.558], [4.349, 1.55, 23.524], [4.377, 4.531, 23.57], [4.283, 7.359, 23.565], [1.39, 1.536, 23.554], [1.332, 4.514, 23.66], [7.33, 7.381, 23.66]]}, "structure_relaxed_in_r2scan": {"lattice_angstrom": [[5.808, 0.0, 0.0], [2.884, 11.902, 0.0], [-1.471, 5.946, 39.823]], "species": ["Ga", "Ga", "Ga", "Ga", "Ga", "Ga", "Ga", "Ga", "Ga", "Ga", "Ga", "Ga", "Ga", "Ga", "Ga", "Ga", "Ga", "Ga", "O", "O", "O", "O", "O", "O", "Ga", "Ga", "O", "O", "Ga", "Ga", "O", "O", "Ga", "Ga", "O", "O", "Ga", "Ga", "O", "O", "O", "O", "O", "O", "Ga", "Ga", "Ga", "Ga", "Ga", "Ga", "O", "O", "O", "O", "O", "O", "Ga", "Ga", "Ga", "Ga", "O", "O", "O", "O", "O", "O", "Ga", "Ga", "Ga", "Ga", "O", "O", "O", "O", "O", "O", "Ga", "Ga", "Ga", "Ga", "O", "O", "O", "O", "O", "O", "Ga", "Ga", "Ga", "Ga", "O", "O", "O", "O", "O", "O", "Ga", "Ga", "Ga", "Ga", "O", "O", "O", "O", "O", "O", "Ga", "Ga", "Ga", "Ga", "O", "O", "O", "O", "O", "O", "Ga", "Ga", "Ga", "Ga", "O", "O", "O", "O", "O", "O", "Ga", "Ga", "Ga", "Ga", "O", "O", "O", "O", "O", "O", "Ga", "Ga", "Ga", "Ga", "O", "O", "O", "O", "O", "O", "Ga", "Ga", "O", "O", "O", "O", "O", "O", "Ga", "Ga", "O", "O", "Ga", "Ga", "Ga", "Ga", "O", "O", "O", "O", "Ga", "Ga", "O", "O", "O", "O", "O", "O", "Ga", "Ga", "Ga", "Ga", "Ga", "Ga", "Ga", "Ga", "Ga", "Ga", "Ga", "Ga", "Ga", "Ga", "Ga", "Ga", "Ga", "Ga", "Cu", "Cu", "Cu", "Cu", "Cu", "Cu", "Cu", "Cu", "Ga", "Ga", "Ga", "Ga", "Ga", "Ga", "Ga", "Ga", "Ga", "Ga", "Ga", "Ga", "Ga", "Ga", "Ga", "Ga", "Cu", "Cu", "Cu", "Cu", "Cu", "Cu", "Cu", "Cu"], "cartesian_positions_angstrom": [[7.248, 5.952, -15.027], [4.344, 5.951, -14.982], [7.105, 8.866, -14.908], [1.582, 3.035, -14.907], [7.286, 11.872, -14.684], [4.285, 11.932, -14.684], [4.36, 3.006, -14.803], [4.327, 8.897, -14.803], [8.331, 9.878, -13.034], [0.355, 2.025, -13.034], [2.855, 5.788, -12.928], [5.833, 6.114, -12.928], [3.835, 1.014, -12.327], [4.852, 10.888, -12.328], [5.562, 8.408, -12.043], [3.126, 3.495, -12.043], [2.861, 7.021, -10.8], [5.828, 4.881, -10.8], [4.318, 0.086, -10.699], [4.371, 11.816, -10.699], [1.595, 3.784, -10.588], [7.094, 8.118, -10.588], [4.415, 8.043, -10.533], [4.274, 3.859, -10.533], [1.289, 1.825, -10.519], [7.401, 10.077, -10.519], [2.847, 6.017, -9.2], [5.842, 5.885, -9.201], [4.312, 1.06, -9.126], [4.378, 10.842, -9.126], [2.728, 2.017, -9.092], [5.962, 9.885, -9.092], [5.717, 7.818, -9.101], [2.973, 4.084, -9.101], [2.759, 10.003, -9.055], [5.931, 1.899, -9.055], [2.895, 7.018, -7.65], [5.795, 4.884, -7.65], [4.3, 0.046, -7.586], [4.391, 11.856, -7.586], [4.178, 4.013, -7.596], [4.512, 7.889, -7.596], [7.117, 8.009, -7.605], [1.574, 3.892, -7.605], [7.324, 10.017, -7.553], [1.366, 1.885, -7.553], [4.343, 10.818, -6.073], [4.348, 1.084, -6.073], [2.979, 4.082, -6.071], [5.712, 7.82, -6.071], [2.735, 9.939, -6.062], [5.956, 1.962, -6.062], [5.928, 9.83, -6.071], [2.763, 2.071, -6.071], [2.846, 6.011, -6.097], [5.845, 5.89, -6.097], [5.802, 4.873, -4.557], [2.89, 7.029, -4.557], [7.328, 10.013, -4.557], [1.364, 1.888, -4.557], [4.192, 3.996, -4.557], [4.5, 7.906, -4.557], [1.58, 3.888, -4.557], [7.111, 8.013, -4.557], [4.309, 0.045, -4.557], [4.382, 11.857, -4.557], [4.339, 10.824, -3.038], [4.352, 1.078, -3.038], [2.982, 4.062, -3.038], [5.709, 7.839, -3.038], [2.729, 9.947, -3.038], [5.962, 1.955, -3.038], [5.926, 9.839, -3.038], [2.766, 2.062, -3.038], [2.847, 5.996, -3.038], [5.844, 5.906, -3.038], [5.802, 4.873, -1.519], [2.89, 7.029, -1.519], [7.328, 10.013, -1.519], [1.364, 1.888, -1.519], [4.192, 3.996, -1.519], [4.5, 7.906, -1.519], [1.58, 3.888, -1.519], [7.111, 8.013, -1.519], [4.309, 0.045, -1.519], [4.382, 11.857, -1.519], [4.339, 10.824, 0.0], [4.352, 1.078, 0.0], [2.982, 4.062, 0.0], [5.709, 7.839, 0.0], [2.729, 9.947, 0.0], [5.962, 1.955, 0.0], [5.926, 9.839, 0.0], [2.766, 2.062, 0.0], [2.847, 5.996, 0.0], [5.844, 5.906, 0.0], [5.802, 4.873, 1.519], [2.89, 7.029, 1.519], [7.328, 10.013, 1.519], [1.364, 1.888, 1.519], [4.192, 3.996, 1.519], [4.5, 7.906, 1.519], [1.58, 3.888, 1.519], [7.111, 8.013, 1.519], [4.309, 0.045, 1.519], [4.382, 11.857, 1.519], [4.339, 10.824, 3.038], [4.352, 1.078, 3.038], [2.982, 4.062, 3.038], [5.709, 7.839, 3.038], [2.729, 9.947, 3.038], [5.962, 1.955, 3.038], [5.926, 9.839, 3.038], [2.766, 2.062, 3.038], [2.847, 5.996, 3.038], [5.844, 5.906, 3.038], [5.802, 4.873, 4.557], [2.89, 7.029, 4.557], [7.328, 10.013, 4.557], [1.364, 1.888, 4.557], [4.192, 3.996, 4.557], [4.5, 7.906, 4.557], [1.58, 3.888, 4.557], [7.111, 8.013, 4.557], [4.309, 0.045, 4.557], [4.382, 11.857, 4.557], [4.339, 10.835, 6.093], [4.351, 1.067, 6.093], [2.981, 4.057, 6.065], [5.71, 7.845, 6.066], [2.726, 9.961, 6.082], [5.965, 1.941, 6.082], [5.927, 9.849, 6.081], [2.764, 2.053, 6.081], [2.844, 5.994, 6.077], [5.847, 5.908, 6.077], [7.325, 10.031, 7.598], [1.365, 1.871, 7.598], [5.804, 4.868, 7.593], [2.886, 7.033, 7.593], [4.495, 7.912, 7.579], [4.195, 3.99, 7.579], [1.58, 3.878, 7.592], [7.11, 8.023, 7.592], [4.383, 11.844, 7.634], [4.306, 0.057, 7.633], [5.71, 7.834, 9.072], [2.978, 4.067, 9.072], [5.853, 5.904, 9.108], [2.836, 5.997, 9.108], [2.715, 9.963, 9.125], [5.973, 1.939, 9.125], [5.918, 9.84, 9.134], [2.77, 2.062, 9.134], [4.332, 10.833, 9.184], [4.356, 1.069, 9.184], [4.468, 7.846, 10.579], [4.22, 4.055, 10.579], [7.318, 10.033, 10.63], [1.369, 1.869, 10.63], [2.849, 7.008, 10.651], [5.839, 4.893, 10.651], [1.615, 3.935, 10.618], [7.073, 7.966, 10.618], [4.38, 11.837, 10.733], [4.307, 0.065, 10.733], [5.634, 7.774, 12.043], [3.054, 4.127, 12.043], [2.81, 9.81, 12.064], [5.876, 2.092, 12.064], [5.938, 9.731, 12.119], [2.748, 2.172, 12.12], [5.83, 5.865, 12.227], [2.856, 6.036, 12.228], [4.363, 10.833, 12.334], [4.322, 1.069, 12.334], [7.47, 9.445, 13.574], [1.213, 2.457, 13.575], [6.313, 4.939, 13.86], [2.37, 6.962, 13.86], [1.483, 0.166, 14.466], [7.197, 11.736, 14.465], [4.695, 7.974, 14.574], [3.988, 3.925, 14.58], [5.785, 2.942, 16.355], [2.89, 8.949, 16.351], [5.739, 5.975, 16.227], [2.931, 5.921, 16.227], [2.754, 2.918, 16.456], [5.916, 8.978, 16.457], [2.875, 11.9, 16.521], [5.78, 11.897, 16.567], [4.32, 10.306, 18.04], [7.269, 10.38, 18.016], [4.349, 1.591, 18.042], [4.358, 4.508, 17.946], [4.315, 7.387, 17.946], [1.408, 1.51, 18.019], [1.366, 4.592, 17.861], [7.304, 7.305, 17.861], [2.854, 8.803, 19.458], [5.838, 8.792, 19.426], [5.78, 11.895, 19.461], [2.832, 3.105, 19.426], [2.878, 5.932, 19.456], [2.872, 11.899, 19.461], [5.82, 3.091, 19.456], [5.794, 5.964, 19.457], [2.851, 8.802, 21.913], [5.838, 8.787, 21.945], [5.777, 11.898, 21.908], [2.832, 3.105, 21.945], [2.877, 5.928, 21.918], [2.873, 11.896, 21.91], [5.818, 3.092, 21.911], [5.793, 5.965, 21.919], [4.321, 10.301, 23.329], [7.265, 10.379, 23.35], [4.35, 1.592, 23.328], [4.357, 4.504, 23.427], [4.312, 7.389, 23.427], [1.403, 1.514, 23.349], [1.364, 4.587, 23.512], [7.306, 7.306, 23.513]]}}], "notes_on_the_results": {"notes": ["at electron barriers under 0.31 eV the Fermi level is inside r²SCAN's own conduction band, whose electrons may hold the barrier up", "the search could add or remove atoms at the chemical potentials given, as if from a reservoir, and the interface energy includes what that gained; had the two crystals been their only source, with pure elements left over, the same cells would give 1.42 J/m², or less if those elements reacted in turn", "the valence edge is the highest level on the k-mesh, without spin–orbit coupling, so the gap and the hole barrier may be a little over this method's converged values"]}, "run_times": ["structure search with the learned potential PET-MAD, 3 runs (206 to 237 atoms): 854 to 915 s each on 16 vCPUs (AMD EPYC).", "r²SCAN relaxation, 3 runs (206 to 237 atoms): 555 to 1,155 s each on 16 vCPUs (AMD EPYC, Intel Xeon).", "r²SCAN single point (237 atoms): 609 s on 60 vCPUs (Intel Xeon).", "r²SCAN single point (206 atoms): 246 s on 16 vCPUs (AMD EPYC).", "r²SCAN single point (224 atoms): 445 s on 60 vCPUs (Intel Xeon)."]}